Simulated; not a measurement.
{"formula": "NaSbP2S6", "space_group": "P2_1", "property": "electric field gradients and quadrupole couplings", "method": {"name": "r²SCAN", "program": "dft", "known_error": "In our tests on 74 crystals, 83 quadrupole couplings of various elements lay typically 10% from the measured ones, and within 25% four times in five, though small ones can be far off."}, "notes": ["The gradients are for atoms at rest. Vzz is the tensor's principal value of largest size. A coupling is the size of eQVzz/h, for the isotope's tabulated quadrupole moment Q (Stone, IAEA, INDC(NDS)-0833, 2021). A site's number counts its element's sites in the structure's order.", "Spin–orbit coupling is left out, which can move the gradients at and beside Sb. In our tests it moved some heavy elements' by next to nothing, and Bi's in Bi₂Se₃ by over half.", "The remaining notes are on the crystal's structure and ground state.", "The gap in r²SCAN is typically 20 to 30% too narrow, by our tests.", "With spin–orbit coupling a gap in r²SCAN is usually too narrow, so it needn't be nearer the real one than the gap without."], "caution": "Some of these results are doubtful; see the notes after them.", "values": {"sites": {"Na": {"Vzz_1e21_V_per_m2": -0.46, "asymmetry": 0.2, "isotope": "23Na", "quadrupole_coupling_size_MHz": 1.15, "highest_NQR_line_MHz": 0.581}, "Sb": {"Vzz_1e21_V_per_m2": -18.2, "asymmetry": 0.1, "Vzz_axis": "at 44° to its shortest bond (to S)", "isotope": "121Sb", "quadrupole_coupling_size_MHz": 239, "highest_NQR_line_MHz": 71.6}, "P1": {"Vzz_1e21_V_per_m2": -3.39, "asymmetry": 0.76}, "P2": {"Vzz_1e21_V_per_m2": -2.99, "asymmetry": 0.82}, "S1": {"Vzz_1e21_V_per_m2": 18.6, "asymmetry": 0.3, "isotope": "33S", "quadrupole_coupling_size_MHz": 31.2, "highest_NQR_line_MHz": 15.9}, "S2": {"Vzz_1e21_V_per_m2": 16.5, "asymmetry": 0.46, "isotope": "33S", "quadrupole_coupling_size_MHz": 27.7, "highest_NQR_line_MHz": 14.3}, "S3": {"Vzz_1e21_V_per_m2": -18.0, "asymmetry": 0.69, "isotope": "33S", "quadrupole_coupling_size_MHz": 30.2, "highest_NQR_line_MHz": 16.2}, "S4": {"Vzz_1e21_V_per_m2": 18.5, "asymmetry": 0.18, "isotope": "33S", "quadrupole_coupling_size_MHz": 31.1, "highest_NQR_line_MHz": 15.6}, "S5": {"Vzz_1e21_V_per_m2": 15.8, "asymmetry": 0.96, "isotope": "33S", "quadrupole_coupling_size_MHz": 26.5, "highest_NQR_line_MHz": 15.2}, "S6": {"Vzz_1e21_V_per_m2": -16.4, "asymmetry": 0.63, "isotope": "33S", "quadrupole_coupling_size_MHz": 27.4, "highest_NQR_line_MHz": 14.6}}}, "structure": {"cell": {"a": 6.549, "b": 7.71, "c": 9.41, "beta": 92.62}, "sites": [["Na", "2a", 0.1883, 0, 0.0081], ["Sb", "2a", 0.3212, 0.7017, 0.4801], ["P", "2a", 0.1911, 0.2905, 0.3151], ["P", "2a", 0.3149, 0.5007, 0.1788], ["S", "2a", 0.0685, 0.7016, 0.7748], ["S", "2a", 0.1027, 0.6887, 0.1935], ["S", "2a", 0.159, 0.4057, 0.5131], ["S", "2a", 0.3765, 0.3974, -0.0047], ["S", "2a", 0.4083, 0.0976, 0.3245], ["S", "2a", 0.4341, 0.0771, 0.6943]], "relaxed_in": "r²SCAN", "starting_structure": "a calculated one from the Materials Project"}, "ground_state": {"method": "r²SCAN", "program": "dft", "energy_above_hull_meV_per_atom": 5, "magnetic_order": "none"}, "notes_on_the_results": {"notes": ["Among the atoms of Sb, Vzz lies along 2 different directions.", "By Löwdin's projections, Sb's p orbital along the axis of Vzz holds 0.87 electrons, and the two across it 0.71 each on average. These counts move charge from anions to cations, so they compare only between sites with like neighbours, and to about 0.03 electron. In our tests an imbalance of under 0.2 electron followed the gradient poorly.", "Where the asymmetry is near 1, Vzz's sign and axis say little.", "The remaining notes are on the crystal's structure and ground state.", "The crystal lies 5 meV per atom above another structure of this formula, one from the Materials Project in space group P2_1/c."]}, "run_times": {"this_property": ["r²SCAN single point with electric field gradients (20 atoms, 80 k-points): 12 s on 16 vCPUs (AMD EPYC).", "r²SCAN single point (20 atoms, 80 k-points): 20 s on 16 vCPUs (AMD EPYC).", "Together these used 8.5 vCPU-minutes."]}}